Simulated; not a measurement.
{"formula": "PbO2", "space_group": "Pnma", "property": "surface energy and work function", "of": {"face": "(1 0 0)", "termination": "O, with O at 0.21 Å and Pb at 0.44 Å beneath it as cut"}, "method": {"name": "r²SCAN on a slab", "program": "dft", "known_error": "In our r²SCAN tests, work functions were 0.2 eV too low on average and up to 0.7 (37 faces of 16 crystals), and five elements' mean surface energies within 21% of measurement; compounds' are untested."}, "notes": ["The surface stress is rough: in our test on one face of a metal, it went from 0.8 to 1.9 N/m with the mesh and the thickness.", "The cut breaks 10.1 Pb–O (2.23 Å) bonds per nm², for the two new faces together.", "The slab is bare and stoichiometric. A learned potential (PET-OMat) chose its cut and starting positions, from which r²SCAN relaxed it. A reconstruction may have been missed, and no other thickness was tried.", "The values leave out spin–orbit coupling."], "caution": "The crystal's structure or ground state is in some doubt; see the notes after the results.", "structure": {"cell": {"a": 8.089, "b": 3.512, "c": 5.632}, "sites": [["Pb", "4c", 0.1642, 0.25, 0.1501], ["O", "4c", 0.3641, 0.25, 0.8819], ["O", "4c", 0.39, 0.25, 0.3957]], "relaxed_in": "r²SCAN", "starting_structure": "a calculated one from the Materials Project", "slab": {"atoms": 24, "thickness_A": 16.2, "surface_cell": {"a": 3.51, "b": 5.63, "gamma": 90.0}}}, "values": {"surface_energy_J_per_m2": 0.64, "work_function_eV": 7.15, "tensile_surface_stress_averaged_over_directions_N_per_m": 1.3, "outer_atoms_move_out_from_slab_middle_A": {"O": -0.05}}, "ground_state": {"method": "r²SCAN", "program": "dft", "energy_above_hull_meV_per_atom": 65, "magnetic_order": "none"}, "notes_on_the_results": {"notes": ["The remaining notes are on the crystal's structure and ground state.", "The crystal lies 65 meV per atom above another structure of this formula, a measured one (COD 9014175) in space group P4_2/mnm.", "The ground state's bands, in r²SCAN, touch or overlap only slightly, and that functional can close a real gap."]}, "run_times": {"this_property": ["The learned potential PET-OMat, first guess at the structure, which DFT may not use (12 atoms): 18 s on 4 vCPUs (AMD EPYC).", "The learned potential PET-OMat, screening and relaxations of candidate slabs, 3 runs (at most 112 atoms): from 24 s (1 face) to 5.3 min (14 faces) on 16 vCPUs, summing to 6.3 min.", "r²SCAN relaxation in a fixed cell (36 atoms, 44 k-points, cell with vacuum, 4 steps): 4 s on one H100 GPU.", "r²SCAN relaxation in a fixed cell, 2 runs (24 atoms, cell with vacuum): 25 s (77 k-points, 5 steps) and 39 s (55 k-points, 6 steps) on 16 vCPUs (AMD EPYC).", "r²SCAN single point, 4 runs: from 67 s (12 atoms, 1,344 k-points) to 2.5 min (36 atoms, 96 k-points, cell with vacuum) on 4 vCPUs (Intel Xeon), summing to 6.2 min.", "r²SCAN single point, 2 runs (24 atoms, cell with vacuum): 29 s (160 k-points) and 42 s (112 k-points) on 16 vCPUs (AMD EPYC).", "r²SCAN single point with band energies (36 atoms, 96 k-points, bands at 23 k-points, cell with vacuum): 3.1 min on 4 vCPUs (Intel Xeon 6975P-C).", "r²SCAN single point with band energies (24 atoms, 112 k-points, bands at 28 k-points, cell with vacuum): 28 s on 16 vCPUs (AMD EPYC).", "Together these used 3.0 vCPU-hours and 4 s of an H100.", "These runs were for 3 cuts of its faces together."]}}